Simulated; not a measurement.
{"formula": "CsTlSn2F6", "space_group": "Amm2", "property": "relaxed structure and formation energy", "method": {"name": "r²SCAN+rVV10", "program": "our DFT code", "known_error": "On compounds with a large volume per atom in our tests, it missed measured formation enthalpies by 0.06 eV per atom and volumes by 1.7% on average. Its competing phases and elements may have used any of our builds. Put on one zero, their energies agreed within 0.13 meV per atom in nine of ten, but about one magnetic run in fifty ended in another state."}, "notes": ["The values with spin–orbit coupling rest on a further run, with no atom moved. All the others leave it out. In our tests on six compounds, our DFT code and VASP differed by 0.01 eV per atom on average in the coupling's effect on the formation energy.", "The hull is built from a list of measured and predicted phases of these elements, in the same method. Most of those were relaxed by a learned potential and then loosely by DFT, which in a few left the potential's cell as it was.", "Without spin–orbit coupling, which lowers free atoms of Tl, Pb, Bi and Po, the cohesive energy is too high.", "A label such as F1 counts that element's sites, in the structure's order.", "The formation energy is relative to bcc Cs, hcp Tl, grey Sn and F₂ molecules.", "Our list of phases has no other structure of this formula, so none was compared.", "Without spin–orbit coupling, the gap in r²SCAN+rVV10 of a halide of Tl or Pb is typically about 10% too narrow.", "With spin–orbit coupling a gap in r²SCAN+rVV10 is usually too narrow, so it needn't be nearer the real one than the gap without."], "caution": "Some of these results are doubtful; see the notes after them.", "structure": {"cell": {"a": 4.386, "b": 8.401, "c": 11.006}, "sites": [["Cs", "2a", 0, 0, 0], ["Tl", "2a", 0, 0, 0.4462], ["Sn", "4e", 0.5, 0.2327, 0.7254], ["F", "2b", 0.5, 0, 0.2062], ["F", "2b", 0.5, 0, 0.827], ["F", "4d", 0, 0.2311, 0.2695], ["F", "4e", 0.5, 0.2968, 0.9045]], "relaxed_in": "r²SCAN+rVV10", "before_relaxation": {"source": "a calculated one, made by putting other elements into a structure from the Materials Project or the Crystallography Open Database and relaxing it with the learned potential PET-OMat", "space_group": "Amm2", "cell": {"a": 4.586, "b": 9.144, "c": 11.144}, "sites": [["Cs", "2a", 0, 0, 0], ["Tl", "2a", 0, 0, 0.4619], ["Sn", "4e", 0.5, 0.2475, 0.7651], ["F", "2b", 0.5, 0, 0.3096], ["F", "2b", 0.5, 0, 0.8009], ["F", "4d", 0, 0.2302, 0.3038], ["F", "4e", 0.5, 0.2423, 0.9525]]}}, "values": {"formation_energy_eV_per_atom": -2.481, "energy_above_hull_meV_per_atom": 30, "cohesive_energy_eV_per_atom": 4.02, "band_gap_eV": 3.0, "gap_is_direct": false, "least_direct_gap_eV": 3.09, "density_g_per_cm3": 5.64, "volume_Å3_per_atom": 20.27, "magnetic_order": "none", "formation_energy_with_spin_orbit_eV_per_atom": -2.456, "band_gap_with_spin_orbit_eV": 2.82, "least_direct_gap_with_spin_orbit_eV": 2.92, "dimensions_of_bonding": 3, "is_polar": true, "nearest_neighbours_Å": {"Sn–F": 2.04, "Tl–F": 2.75, "Cs–F": 2.9}, "neighbours": {"Cs": "12 F at 2.90 to 3.54 Å", "Tl": "6 F (2 at 2.75 and 4 at 2.82 Å)", "Sn": "5 F at 2.04 to 2.27 Å", "F1": "2 Sn at 2.26 Å (169° apart) and 2 Cs at 3.16 Å", "F2": "2 Sn at 2.25 Å (120° apart) and 2 Cs at 2.90 Å", "F3": "2 Sn at 2.27 Å (151° apart), 1 Tl at 2.75 Å and 2 Cs at 3.40 and 3.54 Å", "F4": "1 Sn at 2.04 Å, 2 Tl at 2.82 Å and 2 Cs at 3.48 Å"}, "shortest_distances_of_other_pairs_Å": {"Sn–Sn": 3.91, "Tl–Sn": 3.97}, "lowest_mixture_of_other_formulas": [{"formula": "TlSnF3", "space_group": "Cc", "share_of_atoms": 0.5, "formation_energy_eV_per_atom": -2.258, "structure_is_from": "the Materials Project"}, {"formula": "Cs2SnF6", "space_group": "P-3m1", "share_of_atoms": 0.45, "formation_energy_eV_per_atom": -3.072, "structure_is_from": "the Materials Project"}, {"formula": "Sn", "share_of_atoms": 0.05}], "energy_above_that_mixture_meV_per_atom": 30}, "notes_on_the_results": {"notes": ["DFT reaches this structure both by itself and after a learned potential has taken the relaxation's first steps. No distortion of lower symmetry was looked for, except any that an order of spins or orbitals brings, so the crystal may be unstable against one.", "The crystal's relaxation moved far from the starting structure.", "Through its 6 F, Tl shares edges with 2 Tl and 4 Sn. Through its 5 F, Sn shares edges with 2 Tl, and corners with 4 Sn (Sn–F–Sn 120 to 169°). That count leaves out Cs.", "The crystal's strongest bonds, judged by their lengths, formed layers before its relaxation, and now form a three-dimensional network. A bond that joins them, Cs–F, has shortened from 4.14 to 3.16 Å.", "No moments survive from a start with parallel spins.", "The band gap is indirect, from the zone-boundary point k = (0.5, 0, 0) to the zone-boundary point k = (0.5, 0, 1). The least direct gap lies at the zone-boundary point k = (0.5, 0, 1). Here k is in the reciprocal axes of the conventional cell."]}, "run_times": {"relaxation_and_ground_state": ["The learned potential PET-MAD, first guess at the structure, which DFT may not use (10 atoms): 14 s on 4 vCPUs (Intel Xeon).", "Our DFT code, r²SCAN+rVV10 single point, 4 runs (10 atoms): from 6 s (32 k-points) to 16 s (216 k-points) on 4 vCPUs (AMD EPYC), summing to 49 s.", "Our DFT code, r²SCAN+rVV10 relaxation, 3 runs (10 atoms): from 7 s (32 k-points, 2 steps) to 17 s (32 k-points, 10 steps) on 4 vCPUs (AMD EPYC), summing to 41 s.", "Our DFT code, r²SCAN+rVV10 single point with band energies (10 atoms, 54 k-points, bands at 76 k-points): 9 s on 16 vCPUs (AMD EPYC).", "Our DFT code, r²SCAN+rVV10 single point with band energies (10 atoms, 54 k-points, bands at 16 k-points): 8 s on 4 vCPUs (AMD EPYC).", "Our DFT code, r²SCAN+rVV10+SOC single point with band energies (10 atoms, 32 k-points, bands at 12 k-points): 26 s on 4 vCPUs (Intel Xeon 6975P-C).", "Our DFT code, r²SCAN+rVV10+SOC single point with band energies (10 atoms, 32 k-points, with a search for the band edges over many further k-points): 4 s on one H100 GPU.", "Together these used 12 vCPU-minutes and 4 s of an H100."]}}